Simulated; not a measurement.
{"formula": "Sr2ZnGa", "space_group": "P2_1/m", "property": "optical response and colour of a metal", "method": {"name": "r²SCAN", "program": "dft", "known_error": "In our tests on 21 metals, its reflectance near 633 nm missed the measured one by 4 percentage points in the median, but by 19 to 28 in copper, TiN and AuAl₂, and in an earlier test by 38 in VN."}, "notes": ["The spectrum is that of independent particles, without local fields or spin–orbit coupling. The free electrons' damping isn't calculated, but taken as 0.1 eV. The transitions between bands are smeared by 0.1 eV, and their lifetimes, which would smooth peaks and dips, are left out.", "A reflectance is a flat surface's at normal incidence, and the colour is that of its mirror reflection in daylight. They and ε are means over polarisations. The film is free-standing and has that mean ε, and the sunlight is AM1.5G. The sphere is far smaller than the wavelength, and a value for a range is a mean over photon energy. The dip is the lowest clear local minimum from 390 to 750 nm, and its place is only rough.", "The lowest plasmon is taken as the first energy at which ε₁ rises through zero with an ε₂ under 2, or under 5 if that zero is sharp. The strongest peak of energy loss can lie far higher. Over 8 eV ε₁ often grazes zero, so the plasmon can be many eV wide, and another zero could have counted. Its energy hasn't been tested against measurement."], "caution": "The crystal's structure or ground state is in some doubt; see the notes after the results.", "structure": {"cell": {"a": 6.244, "b": 4.601, "c": 9.087, "beta": 107.91}, "sites": [["Sr", "2e", 0.2136, 0.25, 0.4315], ["Sr", "2e", 0.7156, 0.25, 0.9257], ["Zn", "2e", 0.6768, 0.25, 0.2734], ["Ga", "2e", 0.1611, 0.25, 0.7811]], "relaxed_in": "r²SCAN", "starting_structure": "a calculated one from the Alexandria database"}, "values": {"unscreened_plasma_energy_of_free_electrons_eV": 2.9, "least_unscreened_plasma_energy_over_polarisations_eV": 2.13, "polarisation_of_plasmon_and_onset": "in the direction in which the crystal conducts best", "lowest_plasmon_eV": 10.19, "interband_onset_eV": null, "reflectance_percent": {"450 nm": 48, "550 nm": 48, "633 nm": 51, "650 nm": 52}, "permittivity_at_633_nm": {"ε1": -3.8, "ε2": 9.7}, "dip_in_reflectance": {"wavelength_nm": 480, "reflectance_percent": 42}, "interband_ε2": {"0.5 eV": 64, "0.75 eV": 37, "1 eV": 22, "1.25 eV": 22, "1.5 eV": 17, "2 eV": 9.5, "3 eV": 5.3, "5 eV": 4.7}, "plasmonic_quality_−ε1/ε2_at_633_nm": 0.39, "colour_CIELAB": {"L*": 75, "a*": 3, "b*": 2, "C*": 4}, "sunlight_absorbed_by_an_opaque_piece_percent": 43, "daylight_through_a_10_nm_film_percent": 43, "width_of_hyperbolic_range_eV": 0.0, "absorption_of_a_small_sphere_in_water_um2_per_um3": {"400 to 700 nm": 32, "700 to 1350 nm": 7.9}, "mean_interband_ε2_from_800_to_2500_nm": 31}, "ground_state": {"method": "r²SCAN", "program": "dft", "energy_above_hull_meV_per_atom": 19, "magnetic_order": "none"}, "notes_on_the_results": {"notes": ["The free electrons' plasma energy is 2.90 eV (3.5 along b, 2.9 at 53° from c and 2.1 at 35° from a). The plasmon is given for light polarised in the direction in which the crystal conducts best. With the transitions between bands, the lowest plasmon lies at 10.19 eV, where that polarisation's ε₁ rises through zero and ε₂, with the free electrons' part, is 0.33.", "Up to 8 eV, the mean ε₂ of the transitions between bands has a local peak of 66 at 0.5 eV. For light polarised in the direction in which the crystal conducts best, the ε₂ of the transitions between bands is already over 1 at 0.3 eV, the lowest energy that is looked at, so no onset is given. A clear window, in which it stays under 1 just above the plasmon, is looked for only where the plasmon lies under 5 eV.", "At 633 nm, by axis, ε is −7.3 + 13i at 16° from a, −3.1 + 6.5i at 34° from c and −0.93 + 9.3i along b. Depending on the polarisation, the reflectance runs from 43 to 61%, a contrast of 17 points by the unrounded values.", "The absorption of a small sphere of it in water has no strong, clear peak between 0.5 and 5 eV, but rises to 96 μm² per μm³ by 5 eV. The sphere's plasmon needs ε₁ near −3.5 and a small ε₂.", "From 3.26 eV to 4.91 eV, ε₁ is negative for one polarisation and positive for another, and that is the widest of several such stretches. But to count as hyperbolic it has to be larger in size than ε₂ in both, and no such range is 0.05 eV wide. Within that stretch it comes nearest at 3.80 eV, where ε is −3.3 + 6.8i at 21° from a and 1.8 + 4.0i at 39° from c.", "The remaining notes are on the crystal's structure and ground state.", "Learned potentials relaxed some other structures of this formula and put them higher, and DFT didn't calculate them, so one may still be lower."]}, "run_times": {"this_property": ["r²SCAN single point with independent-particle optics (8 atoms, 240 k-points, 120-point k-mesh for the optics, 133 bands, k·p interpolation between the k-points): 1.9 min on 4 vCPUs (AMD EPYC)."]}}